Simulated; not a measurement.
{"formula": "Pd3Sn", "space_group": "Pm-3m", "property": "relaxed structure and ground state", "method": {"name": "r²SCANh", "program": "dft", "in_general": "The crystal is relaxed with density functional theory in a plane-wave PAW code, using r²SCANh, a hybrid of r²SCAN with a tenth of exact exchange, with spin. DFT starts from a learned potential's guess (PET-MAD or PET-OMat) where that lies near the starting structure, and from the starting structure too where the guess goes far. A few collinear magnetic orders are tried wherever a moment survives, and the relaxation keeps the starting symmetry unless such an order lowers it. All this is at 0 K, for perfectly ordered crystals, without zero-point energy, spin–orbit coupling, a Hubbard U or long-range dispersion forces. Here r²SCAN relaxes each crystal first and searches its magnetic orders. r²SCANh then relaxes it again on a coarser k-mesh, and its energy is corrected to the usual mesh by the change that r²SCAN shows between the two. That leaves an error of about 2 meV per atom in an insulator, and up to 20 in a metal. Where both functionals give a crystal no moments and a gap of over 0.15 eV, and r²SCAN shows that the coarser mesh displaces its structure, that is corrected in the same way."}, "notes": ["r²SCANh began from r²SCAN's result, and ran on a coarser k-mesh. Its energy is corrected to the usual mesh by the change that r²SCAN shows between the two, which in a metal leaves it uncertain by 5 to 20 meV per atom."], "values": {"volume_Å3_per_atom": 15.9, "density_g_per_cm3": 11.44, "formation_energy_eV_per_atom": -0.561, "band_gap_eV": 0.0, "magnetic_order": "none"}, "structure": {"cell": {"a": 3.991}, "sites": [["Pd", "3c", 0, 0.5, 0.5], ["Sn", "1a", 0, 0, 0]], "relaxed_in": "r²SCANh", "starting_structure": "a measured one from the Crystallography Open Database", "before_relaxation": {"space_group": "Pm-3m", "cell": {"a": 3.967}, "sites": [["Pd", "3c", 0, 0.5, 0.5], ["Sn", "1a", 0, 0, 0]]}}, "measured": ["Measured at an unlisted temperature: a = 3.967 Å (Shelton et al., The Canadian Mineralogist 19, 599, 1981; COD 9004160). The relaxed volume is 1.8% larger."], "notes_on_the_results": {"notes": ["Relaxed Pd₃Sn: space group Pm-3m, 4 atoms in the primitive cell, 15.90 Å³ per atom, 11.44 g/cm³", "Neighbours: Pd has 8 Pd at 2.82 Å and 4 Sn at 2.82 Å [cuboctahedron]. Sn has 12 Pd at 2.82 Å [cuboctahedron]. The shortest Sn–Sn distance is 3.99 Å.", "Formation energy: −0.561 eV per atom, from fcc Pd (space group Fm-3m, ferromagnetic in the lowest state that our search found in r²SCANh, unlike the real metal) and grey Sn (space group Fd-3m).", "Magnetism: no moments. No lower state with moments came from a search in r²SCAN, or from a start with high spins in r²SCANh.", "r²SCAN had relaxed the crystal to 16.02 Å³ per atom.", "Band gap (r²SCANh): none, so it is a metal."]}, "run_times": {"this_calculation": ["r²SCAN single point, 6 runs (4 atoms): from 3 s (500 k-points, spin-polarised, light settings) to 11 s (3,456 k-points) on 4 vCPUs, summing to 31 s.", "r²SCAN relaxation (4 atoms, 9×9×9 k-mesh, 4 steps): 4 s on 4 vCPUs (AMD EPYC 9R45).", "r²SCAN relaxation (4 atoms, 3,456 k-points, 4 steps): 7 s on 16 vCPUs (Intel Xeon).", "r²SCANh single point, 3 runs (4 atoms, 500 k-points): from 24 s to 75 s (spin-polarised) on 16 vCPUs, summing to 2.5 min.", "r²SCANh relaxation (4 atoms, 500 k-points, 4 steps): 76 s on 16 vCPUs (Intel Xeon).", "Together these used 65 vCPU-minutes."]}}